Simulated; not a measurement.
{"formula": "K3RhF6", "space_group": "C2/m", "property": "orbital make-up of the electronic states", "method": {"name": "r²SCAN, with Löwdin's projections of the states", "program": "our DFT code", "known_error": "In our tests on 61 crystals, our DFT code and VASP agreed within 0.05 eV on a centre and 1 point on a share nine times in ten, but another choice of orbitals often changes a share by 10 to 60% of itself, and typically moves a centre by 0.1 eV, or by 0.3 for an early metal's d and 0.7 for a metal's p."}, "notes": ["Our DFT code projects the states on free atoms' orbitals, made orthogonal by Löwdin's method, and our own script averages over energy, so counts and shares are approximate.", "A shell's centre is the mean energy of the middle 80% of its filled states, over all its element's atoms, and its marks are the means around their 10% and 90% points. Its count includes its share of the bonds, so a formally empty shell has one too.", "What a shell has below the lowest energy that is counted, as in the 2s bands of N, O and F, is left out, so its count can be short.", "Energies are from the valence-band top, and states are counted down to −12 eV, or −17 for K 3p. A shell may have gaps between its marks, so its centre is a mean and needn't be a level. Weight in a distant band can pull a mark far out, and the centre too.", "The shares of the highest filled and the lowest empty state are means over any states that are degenerate with them. Those within 0.3 eV can differ, since a flatter band nearby can outweigh that state.", "The rest of the states lies in shells that aren't named, such as most elements' outer s, or in no orbital, as between the atoms. Most metals' empty p shells aren't projected on, so their neighbours' counts and shares take in part of that weight.", "The remaining notes are on the crystal's structure and ground state.", "In our tests on compounds of Rh, Ir, Pd, Pt or Au with oxygen or a halogen, the gap in r²SCAN was typically 30 to 50% narrower than HSE06's, which may itself be too wide."], "structure": {"cell": {"a": 10.421, "b": 6.055, "c": 6.324, "beta": 123.15}, "sites": [["K", "2a", 0, 0, 0], ["K", "4i", 0.2396, 0, 0.7274], ["Rh", "2d", 0, 0.5, 0.5], ["F", "4i", 0.289, 0, 0.19], ["F", "8j", 0.0591, 0.2702, 0.3449]], "relaxed_in": "r²SCAN", "starting_structure": "a calculated one from the Open Quantum Materials Database"}, "values": {"filled_shells": {"K 3p": {"electrons_per_atom": 6.0, "centre_eV": -12.3, "lower_mark_eV": -12.5, "upper_mark_eV": -12.0}, "Rh 4d": {"electrons_per_atom": 7.1, "centre_eV": -1.76, "lower_mark_eV": -5.7, "upper_mark_eV": 0.0}, "F 2p": {"electrons_per_atom": 5.7, "centre_eV": -4.01, "lower_mark_eV": -5.4, "upper_mark_eV": -2.8}}, "shares_within_0.3_eV_of_the_valence_band_top_percent": {"Rh 4d": 74, "F 2p": 24, "the rest": 2}, "shares_within_0.3_eV_of_the_conduction_band_bottom_percent": {"Rh 4d": 66, "F 2p": 28, "the rest": 6}, "shares_of_the_highest_filled_state_percent": {"Rh 4d": 73, "F 2p": 26, "the rest": 1}, "shares_of_the_lowest_empty_state_percent": {"Rh 4d": 66, "F 2p": 26, "the rest": 8}}, "ground_state": {"method": "r²SCAN", "program": "our DFT code", "energy_above_hull_meV_per_atom": 18, "magnetic_order": "none"}, "notes_on_the_results": {"notes": ["The highest energy at which K 3p holds most of the states is −11.97 eV, and the next band begins 6.00 eV above that.", "The remaining notes are on the crystal's structure and ground state.", "The crystal lies 18 meV per atom above another structure of this formula, one built by analogy with a form of K₃RhCl₆, in space group P2_1/c."]}, "run_times": {"this_property": ["Our DFT code, r²SCAN single point with density of states (10 atoms, 5×5×5 k-mesh, 11×11×11 k-mesh for the density of states): 16 s on 16 vCPUs (Intel Xeon)."]}}